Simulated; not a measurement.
{"material": "Ni(111) on PbF₂(110) (fluorite structure)", "family": "metal films on oxides and halides", "design": {"metal": "Ni(111)", "substrate": "PbF2(110)"}, "interface": "Ni(111) on PbF₂(110) (fluorite structure)", "metal_structure": "fcc", "model": "A clean film on a clean face, at 0 K. It is strained to a common cell with at least six of its atoms to a layer, and never to a smaller one or a multiple of that, even where the two lattices match, so it usually meets the face at many different sites. The work of adhesion is the work to part them, or twice the metal's surface energy if that is less. The contact angle follows from it by the Young–Dupré equation.", "method": "r²SCAN+rVV10 with PAW at 450 eV, in the DFT code. The learned potential PET-MAD searched for the face's reconstruction and the film's placing, and DFT relaxed the lowest that it found, with the ceramic's lower half held and the film's outer layers rigid. There is no dipole correction. Each material's crystal and surface energy, and an insulator's band edges, were calculated once beforehand, and aren't among this design's timed runs.", "check_against_measurements": {"summary": "The work of adhesion was compared with published wetting, mostly read at second hand (Harding 1970, Ogino 1973, Li 1992, Gladkikh 2015, and others). Nearly all is of liquid drops, whose works were divided by 0.78, the median ratio of the liquids' measured tensions to the calculated surface energies. On 46 pairs, changes were 0.73 J/m² off, against 0.84 for predicting none, but changes of substrate alone were no better than predicting none, and Fe, Co and Ni on silica came out about 1 J/m² too low. So the least change is supported only for a change of metal. A single contact angle, fitted to all pairs, does better, at 0.60. Pairs that reacted in the laboratory were left out, though some are allowed here, such as Ti on MgO. The angle was not scored, and the height and the barrier are unchecked. Three pairs that were found later, on Y₂O₃ and BaTiO₃, were missed by 0.4 to 0.6 J/m², and leave those figures nearly as they are. Only 16 of the listed crystals were compared, so the rest are unchecked, as are films of Sb, Bi and compounds.", "properties": {"work of adhesion": {"bar": "missed, with an error in a change of 0.73 J/m² where at most 0.45 was allowed, and 73% of signs right where 80% were needed", "least_change_taken_as_resolved": "0.8 J/m²"}}, "failed": {"a work of adhesion's change between two substrates": "an error in a change of 0.68 J/m², against a bar of 0.45 and 0.60 for predicting no change"}}, "warnings": ["The pair was screened for reactions by a potential with no spin, which can miss this metal's.", "There is no spin–orbit coupling, which weakens the bonds of metallic bismuth, and lowers the conduction edge of a compound of lead or bismuth."], "work_of_adhesion_J_per_m2": 0.71, "work_to_part_J_per_m2": 0.71, "work_to_part_before_sides_relax_J_per_m2": 1.11, "work_to_part_by_PET_MAD_J_per_m2": 0.48, "given_back_as_sides_relax_J_per_m2": {"film": 0.08, "ceramic": 0.32}, "contact_angle_degrees": 135, "metal_surface_energy_J_per_m2": 2.47, "ceramic_surface_energy_mean_of_both_faces_J_per_m2": 0.43, "first_layer_above_highest_ceramic_atom_angstrom": 2.09, "first_layer_to_nearest_ceramic_atom": {"Ni–F": {"least_angstrom": 2.02, "mean_angstrom": 2.78, "film_atoms": 18, "film_atoms_near_the_least": 6, "near_means_within_angstrom": 0.35}, "Ni–Pb": {"least_angstrom": 2.63, "mean_angstrom": 3.19, "film_atoms": 18, "film_atoms_near_the_least": 6, "near_means_within_angstrom": 0.35}}, "in_the_top_angstrom_of_a_cell_of_the_bare_face": "1 Pb and 2 F", "area_angstrom2": 98.1, "film_principal_strains": [0.0681, -0.0189], "angle_as_laid_between_film_shortest_in_plane_bond_and_face_shortest_repeat_degrees": 7.3, "k_mesh": [4, 2, 1], "electron_barrier_with_HSE06_edges_eV": 2.4, "ceramic_HSE06_gap_on_its_mesh_eV": 5.75, "barrier_range_over_the_middle_atoms_eV": 0.55, "barrier_definition": "The bulk's HSE06 conduction edge, lined up on the electrostatic potential at the slab's middle atoms, less the slab's r²SCAN+rVV10 Fermi level. The range is the span of those atoms' line-ups. That span is between single sites of a thin, relaxed slab, and isn't the mean's error. In 173 test designs the innermost atoms alone moved the mean by at most about 0.25 eV.", "bulk_HSE06_and_r2SCAN_edges_seconds_on_16_CPUs": 18, "crystals": ["PbF₂ is indexed in Fm-3m, with a = 5.891 Å, as DFT relaxed it. It started from the Crystallography Open Database's entry 9014557, which PET-MAD relaxed first."], "structure_relaxed_by_PET_MAD": {"cell_angstrom": [[4.165, 5.891, 0.0], [-12.496, 5.891, 0.0], [0.0, 0.0, 25.389]], "elements": ["F", "F", "F", "F", "Pb", "Pb", "Pb", "Pb", "F", "F", "F", "F", "F", "F", "F", "F", "Pb", "Pb", "Pb", "Pb", "F", "F", "F", "F", "F", "F", "F", "F", "Pb", "Pb", "Pb", "Pb", "F", "F", "F", "F", "F", "F", "F", "F", "Pb", "Pb", "Pb", "Pb", "F", "F", "F", "F", "Ni", "Ni", "Ni", "Ni", "Ni", "Ni", "Ni", "Ni", "Ni", "Ni", "Ni", "Ni", "Ni", "Ni", "Ni", "Ni", "Ni", "Ni", "Ni", "Ni", "Ni", "Ni", "Ni", "Ni", "Ni", "Ni", "Ni", "Ni", "Ni", "Ni", "Ni", "Ni", "Ni", "Ni", "Ni", "Ni", "Ni", "Ni", "Ni", "Ni", "Ni", "Ni", "Ni", "Ni", "Ni", "Ni", "Ni", "Ni", "Ni", "Ni", "Ni", "Ni", "Ni", "Ni", "Ni", "Ni", "Ni", "Ni", "Ni", "Ni", "Ni", "Ni", "Ni", "Ni", "Ni", "Ni", "Ni", "Ni", "Ni", "Ni", "Ni", "Ni"], "positions_angstrom": [[-6.249, 7.258, 5.55], [-2.083, 7.258, 5.55], [-10.414, 7.258, 5.55], [-2.083, 1.367, 5.55], [-8.324, 5.89, 5.5], [-4.159, 5.89, 5.5], [-12.49, 5.89, 5.5], [0.007, 5.89, 5.5], [-6.249, 10.412, 5.549], [-6.249, 4.522, 5.549], [2.082, 4.522, 5.549], [-2.083, 4.522, 5.549], [-8.331, 10.309, 7.384], [-8.331, 4.418, 7.384], [-0.0, 4.418, 7.384], [-4.165, 4.418, 7.384], [-6.248, 8.836, 7.384], [-6.248, 2.945, 7.384], [2.083, 2.945, 7.384], [-2.083, 2.945, 7.384], [-8.331, 7.363, 7.384], [-4.165, 7.363, 7.384], [0.0, 1.473, 7.384], [0.0, 7.363, 7.384], [-6.25, 7.305, 9.602], [-2.05, 7.312, 9.672], [-10.418, 7.348, 9.769], [-2.08, 1.503, 9.588], [-8.351, 5.823, 9.64], [-4.204, 5.867, 9.671], [0.0, 0.023, 9.703], [0.037, 5.879, 9.624], [-6.356, 10.336, 9.603], [-6.187, 4.442, 9.618], [2.224, 4.467, 9.654], [-2.132, 4.515, 9.533], [-8.217, 10.396, 11.859], [-8.38, 4.001, 11.198], [0.076, 4.057, 11.208], [-4.29, 4.275, 11.775], [-6.265, 8.773, 11.574], [-6.309, 2.88, 11.632], [-10.383, 8.87, 11.674], [-2.091, 3.006, 11.514], [-8.213, 6.765, 11.921], [-4.289, 7.262, 11.892], [-0.399, 1.273, 11.927], [0.383, 7.097, 11.9], [-4.248, 7.906, 13.939], [-2.907, 9.934, 14.038], [-5.409, 10.247, 14.029], [-7.985, 10.566, 13.869], [-10.522, 10.892, 14.048], [-1.52, 11.876, 14.056], [-4.056, 12.249, 13.841], [-6.568, 12.524, 14.045], [-9.098, 12.874, 13.874], [-11.742, 13.166, 13.868], [-1.723, 7.642, 14.071], [-2.622, 14.176, 14.118], [-5.206, 14.498, 14.115], [-7.727, 14.846, 14.081], [-10.278, 15.146, 14.103], [-0.341, 9.67, 13.933], [-8.897, 17.082, 14.039], [1.12, 11.548, 14.062], [-3.115, 7.151, 15.96], [-1.715, 9.128, 15.945], [-4.275, 9.404, 15.94], [-6.849, 9.81, 15.932], [-9.356, 10.099, 15.958], [-0.333, 11.069, 15.954], [-2.926, 11.419, 15.921], [-5.404, 11.728, 15.933], [-8.005, 12.049, 15.901], [-10.532, 12.427, 15.875], [-13.054, 12.689, 15.95], [-1.471, 13.344, 15.975], [-4.023, 13.67, 15.97], [-6.586, 13.997, 15.988], [-9.116, 14.319, 15.968], [-11.718, 14.658, 15.912], [-7.731, 16.312, 15.976], [-10.285, 16.625, 15.982], [-1.948, 6.317, 17.888], [-0.559, 8.281, 17.888], [-3.105, 8.608, 17.888], [-5.65, 8.935, 17.888], [-8.196, 9.263, 17.888], [0.829, 10.244, 17.888], [-1.716, 10.572, 17.888], [-4.262, 10.899, 17.888], [-6.807, 11.226, 17.888], [-9.353, 11.554, 17.888], [-11.898, 11.881, 17.888], [-0.328, 12.535, 17.888], [-2.873, 12.862, 17.888], [-5.419, 13.19, 17.888], [-7.964, 13.517, 17.888], [-10.51, 13.844, 17.888], [-6.576, 15.481, 17.888], [-9.122, 15.808, 17.888], [-4.416, 8.063, 19.889], [-3.028, 10.026, 19.889], [-5.573, 10.354, 19.889], [-8.119, 10.681, 19.889], [-10.664, 11.008, 19.889], [-1.639, 11.99, 19.889], [-4.185, 12.317, 19.889], [-6.73, 12.644, 19.889], [-9.276, 12.972, 19.889], [-11.821, 13.299, 19.889], [-1.871, 7.736, 19.889], [-2.796, 14.281, 19.889], [-5.342, 14.608, 19.889], [-7.887, 14.935, 19.889], [-10.433, 15.262, 19.889], [-0.482, 9.699, 19.889], [-9.044, 17.226, 19.889], [0.906, 11.663, 19.889]]}, "structure_relaxed_by_DFT": {"cell_angstrom": [[4.165, 5.891, 0.0], [-12.496, 5.891, 0.0], [0.0, 0.0, 25.389]], "elements": ["F", "F", "F", "F", "Pb", "Pb", "Pb", "Pb", "F", "F", "F", "F", "F", "F", "F", "F", "Pb", "Pb", "Pb", "Pb", "F", "F", "F", "F", "F", "F", "F", "F", "Pb", "Pb", "Pb", "Pb", "F", "F", "F", "F", "F", "F", "F", "F", "Pb", "Pb", "Pb", "Pb", "F", "F", "F", "F", "Ni", "Ni", "Ni", "Ni", "Ni", "Ni", "Ni", "Ni", "Ni", "Ni", "Ni", "Ni", "Ni", "Ni", "Ni", "Ni", "Ni", "Ni", "Ni", "Ni", "Ni", "Ni", "Ni", "Ni", "Ni", "Ni", "Ni", "Ni", "Ni", "Ni", "Ni", "Ni", "Ni", "Ni", "Ni", "Ni", "Ni", "Ni", "Ni", "Ni", "Ni", "Ni", "Ni", "Ni", "Ni", "Ni", "Ni", "Ni", "Ni", "Ni", "Ni", "Ni", "Ni", "Ni", "Ni", "Ni", "Ni", "Ni", "Ni", "Ni", "Ni", "Ni", "Ni", "Ni", "Ni", "Ni", "Ni", "Ni", "Ni", "Ni", "Ni", "Ni"], "positions_angstrom": [[-6.249, 7.258, 5.55], [-2.083, 7.258, 5.55], [-10.414, 7.258, 5.55], [-2.083, 1.367, 5.55], [-8.324, 5.89, 5.5], [-4.159, 5.89, 5.5], [-12.49, 5.89, 5.5], [0.007, 5.89, 5.5], [-6.249, 10.412, 5.549], [-6.249, 4.522, 5.549], [2.082, 4.522, 5.549], [-2.083, 4.522, 5.549], [-8.331, 10.309, 7.384], [-8.331, 4.418, 7.384], [0.0, 4.418, 7.384], [-4.165, 4.418, 7.384], [-6.248, 8.836, 7.384], [-6.248, 2.945, 7.384], [2.083, 2.945, 7.384], [-2.083, 2.945, 7.384], [-8.331, 7.363, 7.384], [-4.165, 7.363, 7.384], [0.0, 1.473, 7.384], [0.0, 7.363, 7.384], [-6.237, 7.298, 9.561], [-2.07, 7.324, 9.621], [-10.401, 7.358, 9.678], [-2.095, 1.523, 9.557], [-8.356, 5.815, 9.592], [-4.194, 5.872, 9.655], [0.004, 0.051, 9.678], [0.051, 5.874, 9.6], [-6.39, 10.353, 9.574], [-6.153, 4.442, 9.61], [2.215, 4.512, 9.591], [-2.136, 4.519, 9.529], [-8.245, 10.394, 11.786], [-8.389, 3.847, 10.941], [0.102, 3.966, 11.068], [-4.3, 4.272, 11.77], [-6.298, 8.76, 11.506], [-6.328, 2.876, 11.564], [-10.334, 8.88, 11.601], [-2.077, 2.993, 11.482], [-8.218, 6.723, 11.83], [-4.314, 7.247, 11.895], [-0.386, 1.282, 11.867], [0.386, 7.088, 11.844], [-4.28, 7.921, 13.918], [-2.912, 9.931, 14.027], [-5.433, 10.257, 14.015], [-8.015, 10.574, 13.851], [-10.545, 10.904, 14.027], [-1.55, 11.896, 14.017], [-4.068, 12.25, 13.815], [-6.589, 12.535, 14.025], [-9.114, 12.881, 13.86], [-11.743, 13.178, 13.863], [-1.736, 7.654, 14.051], [-2.651, 14.191, 14.082], [-5.233, 14.502, 14.091], [-7.738, 14.853, 14.061], [-10.293, 15.162, 14.078], [-0.351, 9.67, 13.91], [-8.924, 17.1, 14.019], [1.098, 11.562, 14.034], [-3.12, 7.157, 15.956], [-1.71, 9.118, 15.94], [-4.277, 9.407, 15.931], [-6.845, 9.793, 15.933], [-9.363, 10.097, 15.957], [-0.34, 11.077, 15.949], [-2.914, 11.408, 15.921], [-5.409, 11.721, 15.928], [-7.994, 12.048, 15.908], [-10.525, 12.403, 15.884], [-13.055, 12.701, 15.952], [-1.489, 13.352, 15.969], [-4.03, 13.674, 15.965], [-6.59, 14.0, 15.99], [-9.121, 14.323, 15.963], [-11.701, 14.661, 15.922], [-7.736, 16.312, 15.973], [-10.292, 16.632, 15.974], [-1.937, 6.31, 17.907], [-0.548, 8.274, 17.907], [-3.094, 8.601, 17.907], [-5.639, 8.928, 17.907], [-8.185, 9.255, 17.907], [0.84, 10.237, 17.907], [-1.705, 10.564, 17.907], [-4.251, 10.892, 17.907], [-6.796, 11.219, 17.907], [-9.342, 11.546, 17.907], [-11.887, 11.873, 17.907], [-0.317, 12.528, 17.907], [-2.862, 12.855, 17.907], [-5.408, 13.182, 17.907], [-7.953, 13.51, 17.907], [-10.499, 13.837, 17.907], [-6.565, 15.473, 17.907], [-9.11, 15.8, 17.907], [-4.405, 8.055, 19.908], [-3.017, 10.019, 19.908], [-5.562, 10.346, 19.908], [-8.108, 10.673, 19.908], [-10.653, 11.001, 19.908], [-1.628, 11.982, 19.908], [-4.174, 12.31, 19.908], [-6.719, 12.637, 19.908], [-9.265, 12.964, 19.908], [-11.81, 13.292, 19.908], [-1.86, 7.728, 19.908], [-2.785, 14.273, 19.908], [-5.331, 14.6, 19.908], [-7.876, 14.928, 19.908], [-10.422, 15.255, 19.908], [-0.471, 9.692, 19.908], [-9.033, 17.219, 19.908], [0.917, 11.655, 19.908]]}, "notes_on_the_results": {"warnings": ["The ceramic's top, from which the height is taken, is at its highest F, and 0.33 Å above the bare face's. Of the atoms in its outer 1 Å, 6 of 8 F have risen by 0.27 to 0.39 Å and 2 of 8 F have sunk by 0.44 to 0.58 Å. The rest have kept their heights within 0.1 Å."]}, "run_times": ["search of a film's placings with PET-MAD (120 atoms): 107 s on 16 vCPUs (AMD EPYC).", "r²SCAN+rVV10 relaxation of a slab (120 atoms): 877 s on 60 vCPUs (Intel Xeon).", "r²SCAN+rVV10 relaxation of a slab, 4 runs (48 to 72 atoms): 113 to 985 s each on 16 vCPUs (AMD EPYC, Intel Xeon).", "r²SCAN+rVV10 levels of a slab (120 atoms): 274 s on 60 vCPUs (AMD EPYC)."]}